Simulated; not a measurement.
{"material": "amorphous SiO₂/largely crystalline HfO₂ with an oxide layer of Zr, at 10.9×10¹⁴ cations/cm²", "family": "thinner and thicker dipole layers between amorphous silica and largely crystalline hafnia", "design": {"dopant": "Zr", "codopant": null, "share": 50, "cations": 12}, "added_cations_1e14_per_cm2": {"Zr": 10.88}, "method": "Learned potentials made this structure. NEP89 quenched the two films, and PET-MAD relaxed them, and then, with every mass set to 25 u, melted the middle of the stack at 5000 K, held it at 3200 K for 4.5 ps, cooled it to 1400 K in 9 ps and then to 100 K, and relaxed it. r²SCAN at 500 eV (PAW, Γ point, dipole correction) then relaxed it for up to 12 steps, towards 0.12 eV/Å. Atoms tagged 0 stayed where the potentials put them, and those tagged 2 moved as one body. The undoped stacks' and crystalline oxides' values were calculated beforehand in the DFT code, with the same PAW files. A threshold shift is the vacuum step of a blank, which is the same stack with a layer of HfO₂, less this stack's. The blank's layer has as many cations as this one. What HSE06 adds to the blank is taken from a blank with eight. No cell was tested for whether bonds still join the silica to the hafnia.", "check_against_measurements": "At this dose the method failed its check. With La, Al and Y, mean shifts from the blank were 0.37 V off, where predicting no shift gives 0.29, though the three came out in the measured order. From the stack with no layer, which wasn't the check's zero, they were 0.20 V off. The measured values were interpolated or scaled from other doses, and the other elements and quantities are unchecked at this one. No measured shift was compared for Zr.", "limits": "There is no silicon channel, gate metal or fixed charge, and the layer was put at the interface by hand. The potentials have no explicit long-range electrostatics. PET-MAD's energies favour large dipoles more than r²SCAN's do, so it probably exaggerates differences between layers. The slab's free faces can set its gap. The melt's height is fixed by an assumed volume for each oxide, which the added thickness mostly repeats.", "note": "This is one small glass. Its step scatters from glass to glass by 0.6 to 1.2 V, depending on the layer, so only the mean of many is a prediction. A state's shares are as the DFT code divides it among the atoms, and another division would give other shares.", "zero_of_the_shifts": "The blank only adds HfO₂ to HfO₂, which should shift nothing, yet its vacuum step lies 0.41 ± 0.05 V from that of the stack with no layer, for an unknown cause. So the zero of these shifts is unsure by about that much, and those from the blank were mostly more negative than the measured ones. This layer's mean shift is negative from the blank and positive from the stack with no layer, so the calculation doesn't show which way it moves a threshold.", "threshold_shift_of_all_cells_V": {"mean": -0.118, "standard_error": 0.066, "cells": 128, "mean_from_the_stack_with_no_layer": 0.292}, "r2SCAN": {"vacuum_step_hafnia_less_silica_eV": -1.116, "slab_gap_eV": 4.054, "highest_filled_state_shares": {"Si": 0.0, "O": 0.96, "Hf": 0.04, "Zr": 0.0}, "lowest_empty_state_shares": {"Si": 0.0, "O": 0.31, "Hf": 0.11, "Zr": 0.58}, "threshold_shift_V": -0.548, "largest_force_left_eV_per_angstrom": 0.069, "dopants": {"Zr": {"effective_coordination_number": 5.14, "oxygen_bond_angstrom": 2.082, "share_of_its_oxygens_on_Si": 0.24, "share_of_its_oxygens_on_Hf": 0.43}}, "Si_O_Si_bridges": 43, "oxygens_on_one_Si": 10, "O_O_bonds": 0}, "structure_from_the_learned_potentials": {"cell_angstrom": [10.5, 10.5, 31.0], "elements": "Si O O Si O O O O O O O O O O Si O O O O Si O Si O Si O O O Si O O Si O Si Si O O O O O Si O O Si Si Si Si Si O O O O O O Si Si O O O Si Si Si Si O O O O O O Si Si O O O O O Hf O O Hf Hf O O O Hf Hf O Hf O Hf O O Hf O O O O O O O O O O Hf Hf O Hf O Hf Hf Hf O O Hf O O O O O O O O Hf O O O O O O Hf O O Hf O Hf Hf O Hf O Hf Hf Hf O O O Zr O O Zr O Zr Zr Zr Zr Zr O O O O O Zr O O Zr O O O Zr O O O O O Zr O O O Zr O O O", "tags": "011000001100101101111111010100100110011011101011111001101100001100000110122221121212221222111222221221211121111121112211121121211222111122212122111111111111111111111111111111111111", "positions_angstrom": [[5.218, 5.362, 8.199], [5.452, 9.029, 13.704], [8.73, 3.695, 9.554], [4.324, 3.213, 6.31], [1.137, 1.319, 6.126], [6.629, 0.207, 6.329], [0.399, 10.289, 8.28], [4.559, 6.758, 7.64], [2.826, 3.016, 10.554], [0.57, 1.86, 10.314], [2.836, 3.386, 5.669], [2.194, 7.564, 6.856], [0.803, 8.188, 10.207], [7.838, 1.337, 8.446], [1.517, 3.009, 9.599], [9.621, 6.135, 10.346], [4.456, 1.588, 6.439], [9.022, 9.265, 9.942], [3.691, 6.42, 11.582], [0.528, 2.194, 16.853], [5.423, 5.59, 9.769], [4.301, 9.93, 9.644], [3.343, 0.552, 10.258], [6.033, 3.063, 11.866], [0.028, 6.51, 5.708], [0.823, 8.817, 17.497], [10.154, 7.907, 7.861], [0.105, 7.099, 11.23], [5.563, 3.87, 5.434], [4.366, 4.037, 7.733], [10.048, 1.447, 11.504], [4.326, 9.26, 6.488], [7.028, 4.199, 6.136], [9.765, 4.898, 9.311], [9.527, 7.884, 12.196], [3.38, 8.829, 8.852], [7.637, 2.713, 6.344], [5.149, 9.346, 10.904], [10.208, 2.368, 12.861], [1.472, 2.885, 6.405], [8.71, 4.741, 19.406], [6.174, 7.159, 11.861], [6.008, 8.754, 12.165], [0.607, 7.782, 6.538], [2.691, 6.935, 12.767], [0.201, 0.11, 6.659], [8.962, 9.294, 11.584], [5.586, 4.603, 12.141], [10.054, 10.415, 12.079], [7.221, 2.784, 12.929], [7.462, 9.484, 12.112], [1.792, 2.91, 7.996], [9.182, 0.542, 6.348], [5.206, 5.956, 11.333], [7.874, 2.339, 9.717], [9.522, 5.233, 7.758], [6.448, 2.811, 10.302], [3.089, 6.24, 14.161], [10.381, 8.952, 9.094], [7.81, 1.194, 6.844], [5.103, 0.162, 6.881], [3.623, 8.076, 7.427], [0.761, 4.423, 9.692], [8.566, 1.506, 10.903], [5.194, 0.178, 8.488], [0.514, 9.245, 5.824], [6.644, 5.122, 7.431], [0.252, 3.848, 5.932], [9.777, 5.136, 6.17], [3.359, 1.708, 11.383], [2.794, 8.536, 12.972], [8.309, 4.967, 5.448], [10.214, 9.704, 21.87], [5.386, 8.514, 23.741], [5.387, 5.795, 23.556], [1.89, 7.05, 25.138], [1.888, 5.796, 23.556], [6.437, 0.099, 16.34], [9.174, 7.951, 21.516], [5.384, 1.794, 25.13], [0.367, 7.111, 21.834], [3.634, 0.501, 25.494], [6.629, 5.446, 17.871], [7.135, 9.632, 24.027], [0.136, 4.387, 24.044], [1.884, 3.269, 23.748], [1.659, 5.712, 21.464], [7.133, 2.941, 25.564], [8.883, 1.794, 25.132], [8.886, 3.272, 23.751], [4.053, 9.325, 16.224], [7.254, 3.346, 20.036], [6.82, 1.604, 21.19], [7.135, 8.196, 25.56], [1.88, 0.546, 23.543], [8.89, 5.8, 23.563], [8.883, 0.547, 23.544], [1.888, 8.516, 23.74], [8.972, 2.721, 20.89], [0.134, 2.941, 25.566], [5.384, 0.543, 23.542], [7.232, 9.664, 21.96], [3.636, 4.384, 24.037], [3.797, 2.984, 19.163], [9.776, 7.931, 19.468], [5.448, 5.607, 21.441], [3.638, 8.198, 25.559], [0.021, 3.534, 19.898], [8.78, 0.805, 21.487], [7.214, 10.488, 18.231], [6.864, 1.971, 18.49], [6.988, 4.415, 21.862], [5.387, 7.048, 25.139], [4.075, 1.624, 20.761], [1.058, 5.484, 19.522], [2.031, 2.828, 20.044], [7.133, 0.5, 25.499], [3.639, 5.753, 25.511], [4.743, 3.948, 15.731], [9.099, 10.325, 17.452], [5.291, 9.978, 19.301], [3.637, 9.632, 24.023], [6.97, 8.28, 17.758], [3.58, 4.949, 21.864], [7.137, 5.753, 25.517], [0.418, 4.289, 21.856], [8.887, 8.519, 23.749], [3.6, 9.928, 21.923], [5.448, 0.135, 21.338], [5.386, 3.268, 23.745], [0.144, 5.753, 25.52], [1.883, 1.794, 25.131], [0.227, 1.177, 20.431], [2.225, 0.867, 21.192], [8.118, 6.658, 18.792], [9.424, 6.61, 17.129], [0.138, 9.634, 24.025], [0.131, 0.499, 25.5], [8.889, 7.051, 25.145], [4.581, 6.258, 18.253], [7.136, 4.386, 24.042], [3.06, 7.657, 18.296], [3.634, 2.942, 25.56], [0.141, 8.197, 25.559], [8.615, 3.014, 14.332], [1.804, 2.852, 16.081], [4.065, 1.55, 17.751], [3.58, 9.673, 18.195], [1.58, 0.073, 14.89], [0.953, 6.801, 17.919], [6.421, 5.095, 15.914], [1.444, 2.05, 14.076], [5.349, 1.869, 16.137], [2.822, 4.722, 15.403], [0.38, 8.045, 14.979], [10.07, 1.863, 15.479], [1.405, 5.751, 16.401], [3.47, 4.654, 18.029], [4.784, 2.055, 12.051], [10.469, 10.053, 19.011], [10.35, 3.108, 17.952], [2.446, 1.118, 12.59], [10.415, 9.75, 15.884], [1.207, 6.463, 12.205], [2.154, 10.137, 19.604], [4.961, 6.911, 20.075], [3.426, 9.863, 14.337], [2.29, 3.742, 13.766], [4.26, 1.201, 14.709], [9.042, 4.852, 14.584], [5.053, 6.722, 16.32], [7.179, 6.699, 14.962], [6.354, 8.465, 15.773], [0.927, 0.753, 17.461], [8.464, 8.816, 15.321], [7.128, 3.07, 15.725], [9.31, 6.909, 15.111], [8.515, 10.238, 19.823], [7.606, 6.959, 20.716], [5.32, 4.152, 19.902]]}, "structure_after_r2SCAN": {"cell_angstrom": [10.5, 10.5, 31.0], "elements": "Si O O Si O O O O O O O O O O Si O O O O Si O Si O Si O O O Si O O Si O Si Si O O O O O Si O O Si Si Si Si Si O O O O O O Si Si O O O Si Si Si Si O O O O O O Si Si O O O O O Hf O O Hf Hf O O O Hf Hf O Hf O Hf O O Hf O O O O O O O O O O Hf Hf O Hf O Hf Hf Hf O O Hf O O O O O O O O Hf O O O O O O Hf O O Hf O Hf Hf O Hf O Hf Hf Hf O O O Zr O O Zr O Zr Zr Zr Zr Zr O O O O O Zr O O Zr O O O Zr O O O O O Zr O O O Zr O O O", "tags": "011000001100101101111111010100100110011011101011111001101100001100000110122221121212221222111222221221211121111121112211121121211222111122212122111111111111111111111111111111111111", "positions_angstrom": [[5.218, 5.362, 8.199], [5.308, 9.123, 13.563], [8.668, 3.71, 9.556], [4.324, 3.213, 6.31], [1.137, 1.319, 6.126], [6.629, 0.207, 6.329], [0.399, 10.289, 8.28], [4.559, 6.758, 7.64], [2.746, 3.041, 10.533], [0.484, 1.85, 10.225], [2.836, 3.386, 5.669], [2.194, 7.564, 6.856], [0.772, 8.182, 10.216], [7.838, 1.337, 8.446], [1.447, 3.018, 9.576], [9.536, 6.149, 10.327], [4.456, 1.588, 6.439], [9.001, 9.263, 9.909], [3.6, 6.45, 11.438], [0.276, 2.276, 16.647], [5.437, 5.591, 9.755], [4.258, 9.963, 9.609], [3.266, 0.58, 10.168], [5.924, 3.085, 11.764], [0.028, 6.51, 5.708], [0.556, 8.939, 17.259], [10.154, 7.907, 7.861], [0.03, 7.097, 11.207], [5.563, 3.87, 5.434], [4.366, 4.037, 7.733], [9.966, 1.468, 11.429], [4.326, 9.26, 6.488], [7.028, 4.199, 6.136], [9.709, 4.903, 9.311], [9.448, 7.893, 12.168], [3.38, 8.829, 8.852], [7.637, 2.713, 6.344], [5.107, 9.4, 10.85], [10.133, 2.46, 12.712], [1.472, 2.885, 6.405], [8.386, 4.854, 19.089], [6.081, 7.184, 11.82], [5.938, 8.786, 12.09], [0.607, 7.782, 6.538], [2.612, 6.97, 12.638], [0.201, 0.11, 6.659], [8.906, 9.316, 11.544], [5.464, 4.612, 12.101], [9.985, 10.446, 12.042], [7.129, 2.771, 12.776], [7.404, 9.488, 12.053], [1.792, 2.91, 7.996], [9.182, 0.542, 6.348], [5.123, 5.977, 11.29], [7.804, 2.359, 9.691], [9.522, 5.233, 7.758], [6.356, 2.85, 10.201], [3.066, 6.292, 14.014], [10.381, 8.952, 9.094], [7.81, 1.194, 6.844], [5.103, 0.162, 6.881], [3.623, 8.076, 7.427], [0.701, 4.433, 9.691], [8.472, 1.497, 10.865], [5.194, 0.178, 8.488], [0.514, 9.245, 5.824], [6.644, 5.122, 7.431], [0.252, 3.848, 5.932], [9.777, 5.136, 6.17], [3.282, 1.716, 11.309], [2.661, 8.573, 12.786], [8.309, 4.967, 5.448], [9.847, 9.874, 21.558], [4.971, 8.676, 23.401], [4.972, 5.957, 23.216], [1.474, 7.211, 24.798], [1.473, 5.958, 23.216], [6.201, 0.186, 16.071], [8.747, 8.148, 21.185], [4.969, 1.956, 24.79], [-0.091, 7.258, 21.554], [3.219, 0.663, 25.154], [6.363, 5.556, 17.625], [6.72, 9.794, 23.687], [-0.279, 4.549, 23.704], [1.468, 3.431, 23.408], [1.232, 5.911, 21.138], [6.718, 3.103, 25.224], [8.468, 1.956, 24.792], [8.471, 3.434, 23.411], [3.809, 9.423, 15.991], [6.868, 3.494, 19.678], [6.431, 1.728, 20.776], [6.72, 8.358, 25.22], [1.464, 0.708, 23.203], [8.475, 5.962, 23.222], [8.468, 0.709, 23.203], [1.473, 8.678, 23.4], [8.569, 2.859, 20.543], [-0.281, 3.103, 25.226], [4.969, 0.705, 23.202], [6.82, 9.806, 21.63], [3.221, 4.546, 23.697], [3.386, 3.119, 18.832], [9.462, 8.069, 19.178], [5.016, 5.724, 21.114], [3.222, 8.36, 25.219], [-0.372, 3.684, 19.587], [8.397, 0.962, 21.158], [6.929, 10.565, 17.96], [6.485, 2.081, 18.102], [6.57, 4.537, 21.499], [4.972, 7.21, 24.799], [3.689, 1.771, 20.433], [0.704, 5.63, 19.187], [1.634, 2.948, 19.699], [6.718, 0.661, 25.159], [3.224, 5.914, 25.171], [4.578, 4.057, 15.567], [8.832, 10.487, 17.205], [4.923, 10.081, 18.974], [3.222, 9.794, 23.683], [6.764, 8.417, 17.522], [3.15, 5.079, 21.527], [6.722, 5.915, 25.177], [0.021, 4.46, 21.519], [8.472, 8.681, 23.409], [3.21, 10.069, 21.6], [5.043, 0.27, 20.986], [4.971, 3.43, 23.405], [-0.271, 5.915, 25.18], [1.468, 1.956, 24.791], [-0.154, 1.325, 20.138], [1.831, 1.016, 20.885], [7.875, 6.788, 18.48], [9.182, 6.717, 16.826], [-0.277, 9.796, 23.685], [-0.284, 0.661, 25.16], [8.474, 7.213, 24.805], [4.31, 6.342, 17.966], [6.721, 4.548, 23.702], [2.767, 7.738, 17.948], [3.219, 3.104, 25.22], [-0.274, 8.359, 25.218], [8.477, 3.114, 14.176], [1.564, 2.953, 15.916], [3.743, 1.682, 17.494], [3.196, 9.779, 17.898], [1.406, 0.143, 14.719], [0.723, 6.9, 17.553], [6.248, 5.21, 15.659], [1.337, 2.124, 13.941], [5.168, 2.004, 15.994], [2.629, 4.802, 15.248], [0.199, 8.17, 14.782], [9.884, 1.879, 15.259], [1.09, 5.838, 16.011], [3.094, 4.813, 17.647], [4.714, 2.04, 11.956], [10.157, 10.134, 18.77], [9.995, 3.221, 17.638], [2.361, 1.103, 12.49], [10.17, 9.883, 15.642], [1.118, 6.436, 12.168], [1.784, 10.208, 19.372], [4.578, 7.059, 19.783], [3.231, 9.985, 14.117], [2.211, 3.783, 13.593], [4.022, 1.33, 14.592], [8.841, 4.968, 14.326], [4.875, 6.869, 16.09], [6.982, 6.826, 14.704], [6.14, 8.563, 15.533], [0.699, 0.859, 17.273], [8.272, 8.939, 15.064], [6.968, 3.214, 15.511], [9.123, 7.036, 14.797], [8.176, 10.289, 19.565], [7.258, 7.093, 20.36], [4.913, 4.322, 19.515]]}, "run_times": ["melt and quench of 2 cells with the learned potential PET-MAD, 64 runs (180 atoms): 3,702 to 5,894 s each on 4 vCPUs (AMD EPYC, Intel Xeon).", "r²SCAN relaxation, 128 runs (180 atoms): 91 to 1,520 s each on 16 vCPUs (AMD EPYC, Intel Xeon).", "HSE06 single point, 4 runs (180 atoms): 464 to 622 s each on 16 vCPUs (AMD EPYC)."]}